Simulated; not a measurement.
{"formula": "BaTiO3", "space_group": "P6_3/mmc", "property": "relaxed structure and formation energy", "method": {"name": "r²SCAN", "program": "dft", "known_error": "On oxides and halides in our tests, it missed measured formation enthalpies by 0.07 eV per atom and volumes by 1% on average. Its competing phases and elements may have used any of our builds. Put on one zero, their energies agreed within 0.13 meV per atom in nine of ten, but about one magnetic run in fifty ended in another state."}, "notes": ["A learned potential took the relaxation's first steps, and DFT finished it. No distortion of lower symmetry was looked for, except any that an order of spins or orbitals brings, so the crystal may be unstable against one.", "The hull is built from a list of measured and predicted phases of these elements, in the same method. Most of those were relaxed by a learned potential and then loosely by DFT, which in a few left the potential's cell as it was.", "In our tests the cohesive energies of 22 transition metals missed by 0.4 eV per atom on average, and a compound carries its elements' errors in proportion.", "A label such as Ba1 counts that element's sites, in the structure's order.", "The formation energy is relative to bcc Ba, ω-Ti (lower in r²SCAN than its usual form) and O₂ molecules.", "A real form can lie above another if it is made at high pressure or temperature. DFT can also misrank two forms, as r²SCAN puts rutile above anatase, and hcp Co above bcc.", "The gap in r²SCAN is typically 20 to 30% too narrow, by our tests."], "values": {"formation_energy_eV_per_atom": -3.4, "energy_above_hull_meV_per_atom": 8, "cohesive_energy_eV_per_atom": 6.45, "band_gap_eV": 2.24, "gap_is_direct": true, "least_direct_gap_eV": 2.24, "density_g_per_cm3": 5.86, "volume_Å3_per_atom": 13.21, "magnetic_order": "none", "dimensions_of_bonding": 3, "is_polar": false, "nearest_neighbours_Å": {"Ti–O": 1.95, "Ba–O": 2.81}, "neighbours": {"Ba1": "12 O (6 at 2.87 and 6 at 2.88 Å) [BaO₁₂ anticuboctahedron]", "Ba2": "12 O (3 at 2.81, 6 at 2.87 and 3 at 2.99 Å) [BaO₁₂ cuboctahedron]", "Ti1": "6 O at 1.99 Å [TiO₆ octahedron]", "Ti2": "6 O (3 at 1.95 and 3 at 2.00 Å) [TiO₆ octahedron, angles 80 to 95°]", "O1": "2 Ti at 2.00 Å (85° apart) and 4 Ba (2 at 2.81 and 2 at 2.87 Å)", "O2": "2 Ti at 1.95 and 1.99 Å (177° apart) and 4 Ba (2 at 2.87, 1 at 2.88 and 1 at 2.99 Å)"}, "shortest_distances_of_other_pairs_Å": {"Ti–Ti": 2.69, "Ba–Ti": 3.4, "Ba–Ba": 3.94}, "lowest_mixture_of_other_formulas": [{"formula": "Ba4Ti3O10", "space_group": "Fmm2", "share_of_atoms": 0.68, "formation_energy_eV_per_atom": -3.355, "structure_is_from": "the Materials Project"}, {"formula": "BaTi2O5", "space_group": "Pnma", "share_of_atoms": 0.32, "formation_energy_eV_per_atom": -3.394, "structure_is_from": "the Materials Project"}], "energy_above_that_mixture_meV_per_atom": -32}, "measured": ["Measured at 296 K: a = 5.724 Å and c = 13.965 Å (Akimoto et al., Acta Crystallographica C, 1994; COD 2009488). The relaxed volume is the same. In the measured cell, the relaxed fractional coordinates put every atom within 0.01 Å of its measured place.", "The measured melting point is 1891 K, by quenching, strip-furnace or thermal techniques (Rase and Roy, Journal of the American Ceramic Society, 1955).", "The measured static permittivity is about 70, in the basal plane, and constant with temperature, by dielectric measurement, on a single crystal (Sawaguchi et al., Japanese Journal of Applied Physics, 1985).", "Measured on BaTiO3 (tetragonal, P4mm): band gap 3.3 eV.", "Measured on BaTiO3 (tetragonal, P4mm): band gap 3.2 eV (approximate).", "Measured: density 5.806 g/cm³ (hexagonal).", "Measured on BaTiO3 (P4mm): formation enthalpy -1659.8 kJ/mol (298 K).", "Measured on BaTiO3 (P4mm): formation enthalpy -394.8 kcal/mol, or -3.424 eV/atom.", "Measured on BaTiO3 (P4mm): formation enthalpy -1659.8 kJ/mol, or -3.4405 eV/atom (298 K).", "Measured on BaTiO3 (tetragonal, P4mm): smallest direct gap 3.13 eV (single crystal, 298 K, from k^2 extrapolation, optical absorption edge).", "Measured on BaTiO3 (P4mm): smallest direct gap 3.05 eV (298 K, optical absorption).", "Measured: volume 13.21 Å³/atom (296 K, diffraction)."], "structure": {"cell": {"a": 5.727, "c": 13.954}, "sites": [["Ba", "2b", 0, 0, 0.25], ["Ba", "4f", "1/3", "2/3", 0.097], ["Ti", "2a", 0, 0, 0], ["Ti", "4f", "1/3", "2/3", 0.6537], ["O", "6h", 0.5179, 0.0358, 0.25], ["O", "12k", 0.1652, 0.3304, 0.5806]], "relaxed_in": "r²SCAN", "before_relaxation": {"source": "a measured one from the Crystallography Open Database", "space_group": "P6_3/mmc", "cell": {"a": 5.724, "c": 13.965}, "sites": [["Ba", "2b", 0, 0, 0.25], ["Ba", "4f", "1/3", "2/3", 0.0967], ["Ti", "2a", 0, 0, 0], ["Ti", "4f", "1/3", "2/3", 0.6537], ["O", "6h", 0.5185, 0.037, 0.25], ["O", "12k", 0.1651, 0.3302, 0.5802]]}}, "notes_on_the_results": {"notes": ["Through its 12 O, Ba1 shares faces with 6 Ba and 8 Ti, and corners with 12 Ba. Through its 12 O, Ba2 shares faces with 7 Ba and 7 Ti, and corners with 9 Ba and 3 Ti. Through its 6 O, Ti1 shares faces with 8 Ba, and corners with 6 Ti (Ti–O–Ti 177°). Through its 6 O, Ti2 shares faces with 7 Ba and 1 Ti, and corners with 3 Ba and 3 Ti (Ti–O–Ti 177°).", "The crystal lies 8 meV per atom above another structure of this formula, a measured one (COD 9016624) in space group R3m. That structure has a formation energy of −3.408 eV per atom and 13.0 Å³ per atom, and is listed with 5 atoms in its primitive cell. On its own mesh of k-points, that structure's gap is 2.9 eV in r²SCAN.", "The BaTi₂O₅ in the mixture lies 4 meV per atom below a measured form, which is in space group C2 (COD 2013673).", "No moments survive from a start with parallel spins.", "The band gap is direct, at Γ."]}, "run_times": {"relaxation_and_ground_state": ["r²SCAN single point, 2 runs (30 atoms): 20 s (147 k-points) and 25 s (32 k-points, spin-polarised) on 4 vCPUs (AMD EPYC).", "r²SCAN relaxation (30 atoms, 32 k-points, 5 steps): 8 s on 16 vCPUs (AMD EPYC).", "r²SCAN single point with band energies (30 atoms, 32 k-points, bands at 40 k-points): 13 s on 16 vCPUs (Intel Xeon).", "r²SCAN single point with band energies (30 atoms, 32 k-points, bands at 3 k-points): 13 s on 4 vCPUs (AMD EPYC).", "Together these used 9.5 vCPU-minutes."]}}